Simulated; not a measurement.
{"formula": "SrNiRhSb2", "space_group": "P4/nmm", "property": "Mössbauer parameters", "of": {"nucleus": "121Sb"}, "method": {"name": "r²SCAN", "program": "dft", "known_error": "In our tests its isomer shifts missed 16 measured ones by 0.5 mm/s on average, and its quadrupole couplings missed 83 measured ones of various elements, three of them Sb's, by 10% in the median."}, "notes": ["The parameters are for atoms at rest. Velocities are for the γ ray of 37.13 keV. The coupling is eQVzz, for the ground level's tabulated quadrupole moment Q of −543 mb (Stone, IAEA, INDC(NDS)-0833, 2021). A site's number counts its element's sites in the structure's order.", "The isomer shift is against InSb, from the density at the nucleus by a straight line that is fitted to the measured shifts of 16 sites. In our tests that line put InSb itself at +0.47 mm/s, and not at zero. How well it ranks similar crystals hasn't been tested.", "Spin–orbit coupling is left out, which can move the gradients at and beside Sb. In our tests it moved some heavy elements' by next to nothing, and Bi's in Bi₂Se₃ by over half."], "values": {"sites": {"Sb1": {"isomer_shift_mm_per_s": 1.28, "quadrupole_coupling_mm_per_s": 8.09, "Vzz_1e21_V_per_m2": -18.5, "asymmetry": 0, "Vzz_axis": "along c"}, "Sb2": {"isomer_shift_mm_per_s": 1.68, "quadrupole_coupling_mm_per_s": -1.27, "Vzz_1e21_V_per_m2": 2.9, "asymmetry": 0, "Vzz_axis": "along c (towards a neighbouring Rh)"}}, "mean_isomer_shift_mm_per_s": 1.48}, "structure": {"origin_choice": 2, "cell": {"a": 4.566, "c": 10.343}, "sites": [["Sr", "2c", 0.25, 0.25, 0.2413], ["Ni", "2a", 0.75, 0.25, 0], ["Rh", "2c", 0.25, 0.25, 0.625], ["Sb", "2b", 0.75, 0.25, 0.5], ["Sb", "2c", 0.25, 0.25, 0.8827]], "relaxed_in": "r²SCAN", "starting_structure": "a calculated one from the Open Quantum Materials Database"}, "ground_state": {"method": "r²SCAN", "program": "dft", "energy_above_hull_meV_per_atom": 21, "magnetic_order": "none"}, "notes_on_the_results": {"notes": ["By Löwdin's projections, Sb1's valence shell holds 1.50 s and 3.30 p electrons, of which the p orbital along the axis of Vzz holds 1.25 electrons, and the two across it 1.02 each on average; Sb2's valence shell holds 1.53 s and 3.69 p electrons, of which the p orbital along the axis of Vzz holds 1.19 electrons, and the two across it 1.25 each on average. These counts move charge from anions to cations, so they compare only between sites with like neighbours, and to about 0.03 electron. In our tests such counts followed large changes of a gradient, but not always those of about 10%. In a few test crystals an s electron was worth about −19 mm/s of shift, and a p electron +1.", "The remaining notes are on the crystal's structure and ground state.", "The crystal lies 21 meV per atom above another structure of this formula, one from OQMD in space group P4/nmm too but with its atoms arranged differently."]}, "run_times": {"this_property": ["r²SCAN single point with electric field gradients (10 atoms, 1,800 k-points): 23 s on 16 vCPUs (Intel Xeon).", "r²SCAN single point with electric field gradients (10 atoms, 864 k-points): 70 s on 4 vCPUs (Intel Xeon).", "r²SCAN single point (10 atoms, 432 k-points): 61 s on 4 vCPUs (Intel Xeon).", "Together these used 15 vCPU-minutes."]}}